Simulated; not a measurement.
{"material": "amorphous SiO₂/largely crystalline HfO₂ with an oxide layer of 50% Ag and 50% Sr, at 10.9×10¹⁴ cations/cm²", "family": "thinner and thicker dipole layers between amorphous silica and largely crystalline hafnia", "design": {"dopant": "Ag", "codopant": "Sr", "share": 50, "cations": 12}, "added_cations_1e14_per_cm2": {"Ag": 5.44, "Sr": 5.44}, "method": "Learned potentials made this structure. NEP89 quenched the two films, and PET-MAD relaxed them, and then, with every mass set to 25 u, melted the middle of the stack at 5000 K, held it at 3200 K for 4.5 ps, cooled it to 1400 K in 9 ps and then to 100 K, and relaxed it. r²SCAN at 500 eV (PAW, Γ point, dipole correction) then relaxed it for up to 12 steps, towards 0.12 eV/Å. Atoms tagged 0 stayed where the potentials put them, and those tagged 2 moved as one body. The undoped stacks' and crystalline oxides' values were calculated beforehand in the DFT code, with the same PAW files. A threshold shift is the vacuum step of a blank, which is the same stack with a layer of HfO₂, less this stack's. The blank's layer has as many cations as this one. What HSE06 adds to the blank is taken from a blank with eight. No cell was tested for whether bonds still join the silica to the hafnia.", "check_against_measurements": "At this dose the method failed its check. With La, Al and Y, mean shifts from the blank were 0.37 V off, where predicting no shift gives 0.29, though the three came out in the measured order. From the stack with no layer, which wasn't the check's zero, they were 0.20 V off. The measured values were interpolated or scaled from other doses, and the other elements and quantities are unchecked at this one. No measured shift was compared for Ag. Measured with Sr alone, in other stacks: the most negative of five caps of unknown dose (Kirsch et al., Applied Physics Letters, 2008), whose shifts were 0.25 to 0.6 V in size (Sivasubramani et al., VLSI Symposium 2007).", "limits": "There is no silicon channel, gate metal or fixed charge, and the layer was put at the interface by hand. The potentials have no explicit long-range electrostatics. PET-MAD's energies favour large dipoles more than r²SCAN's do, so it probably exaggerates differences between layers. The slab's free faces can set its gap. The melt's height is fixed by an assumed volume for each oxide, which the added thickness mostly repeats.", "note": "This is one small glass. Its step scatters from glass to glass by 0.6 to 1.2 V, depending on the layer, so only the mean of many is a prediction. A state's shares are as the DFT code divides it among the atoms, and another division would give other shares.", "zero_of_the_shifts": "The blank only adds HfO₂ to HfO₂, which should shift nothing, yet its vacuum step lies 0.41 ± 0.05 V from that of the stack with no layer, for an unknown cause. So the zero of these shifts is unsure by about that much, and those from the blank were mostly more negative than the measured ones.", "threshold_shift_of_all_cells_V": {"mean": -1.502, "standard_error": 0.084, "cells": 121, "mean_from_the_stack_with_no_layer": -1.075}, "r2SCAN": {"vacuum_step_hafnia_less_silica_eV": -0.265, "slab_gap_eV": 1.812, "highest_filled_state_shares": {"O": 0.92, "Si": 0.0, "Hf": 0.05, "Ag": 0.02, "Sr": 0.01}, "lowest_empty_state_shares": {"O": 0.36, "Si": 0.02, "Hf": 0.02, "Ag": 0.59, "Sr": 0.02}, "threshold_shift_V": -1.285, "largest_force_left_eV_per_angstrom": 0.106, "dopants": {"Ag": {"effective_coordination_number": 2.69, "oxygen_bond_angstrom": 2.284, "share_of_its_oxygens_on_Si": 0.46, "share_of_its_oxygens_on_Hf": 0.77}, "Sr": {"effective_coordination_number": 5.13, "oxygen_bond_angstrom": 2.512, "share_of_its_oxygens_on_Si": 0.46, "share_of_its_oxygens_on_Hf": 0.68}}, "Si_O_Si_bridges": 42, "oxygens_on_one_Si": 12, "O_O_bonds": 0}, "structure_from_the_learned_potentials": {"cell_angstrom": [10.5, 10.5, 30.0], "elements": "O Si Si O O O Si O O O O Si O Si Si O Si Si O O O Si Si O O O O O O O O O Si O O O Si Si O O O Si O O O O Si O Si O Si O O O O Si O O Si Si O O Si Si O O Si O Si O O O Hf O O Hf O O Hf O O O Hf Hf Hf O O Hf O O Hf O O Hf O O O Hf O O O O O O Hf Hf O O O O O O O O O O O Hf Hf O O O O O O Hf Hf O O Hf O O Hf Hf Hf O O O O Hf O Hf Hf Hf Ag Ag O Ag Sr Sr Sr O Sr O Sr Ag Ag O O O O O Ag Sr O", "tags": "110111100111101011111011101101111001010000000011000001100111110010010000122122112221122122111222111111122111211212221221112122122211222221111221111111111111111111111", "positions_angstrom": [[1.607, 2.387, 9.275], [1.898, 8.573, 9.503], [0.545, 3.571, 8.898], [6.542, 1.629, 14.532], [0.005, 4.292, 10.195], [6.533, 3.316, 12.557], [5.6, 2.538, 13.605], [4.433, 6.752, 5.311], [5.133, 9.379, 5.807], [8.739, 9.59, 10.859], [4.83, 5.518, 9.556], [9.66, 5.472, 10.896], [9.002, 0.357, 13.265], [8.955, 9.348, 6.948], [3.498, 0.687, 17.05], [5.259, 4.156, 5.367], [0.523, 7.757, 12.213], [8.519, 9.486, 12.46], [1.681, 7.937, 13.312], [4.887, 0.898, 10.399], [8.624, 4.816, 11.953], [8.358, 6.497, 8.202], [3.942, 0.607, 11.695], [6.327, 5.937, 12.309], [3.932, 9.618, 12.258], [4.256, 7.725, 7.749], [8.962, 6.41, 9.742], [0.242, 6.194, 11.857], [6.817, 6.023, 8.125], [3.803, 1.525, 15.626], [9.606, 8.284, 12.866], [7.097, 8.979, 13.012], [6.023, 0.111, 9.492], [9.848, 2.943, 7.924], [9.446, 10.3, 8.162], [4.583, 1.493, 12.892], [4.066, 5.213, 5.745], [1.508, 1.014, 10.134], [5.896, 3.523, 7.778], [5.955, 1.586, 5.852], [10.474, 4.151, 5.635], [6.244, 3.152, 6.232], [1.408, 8.662, 7.985], [2.59, 8.597, 5.744], [10.284, 9.016, 6.022], [8.441, 7.936, 7.522], [6.997, 4.614, 11.743], [10.371, 0.908, 10.32], [6.064, 0.06, 6.466], [7.864, 3.404, 6.045], [1.165, 8.214, 6.452], [2.559, 4.74, 5.298], [1.379, 4.453, 7.801], [7.519, 0.917, 9.562], [2.372, 1.247, 11.518], [1.242, 4.994, 6.249], [0.971, 6.608, 6.281], [2.834, 7.16, 9.611], [3.251, 3.017, 15.159], [8.984, 0.199, 9.697], [6.191, 9.097, 9.872], [6.913, 4.234, 10.145], [9.262, 3.897, 6.709], [3.867, 6.323, 8.538], [2.293, 10.169, 9.612], [5.434, 0.229, 7.965], [4.122, 8.143, 6.15], [0.883, 8.417, 10.761], [6.134, 4.733, 8.839], [9.126, 5.378, 7.351], [7.634, 10.082, 6.309], [3.843, 5.244, 7.344], [5.701, 1.697, 20.062], [5.567, 7.755, 22.886], [5.565, 10.478, 22.692], [0.45, 9.729, 17.795], [9.066, 7.754, 22.884], [7.318, 5.268, 24.647], [6.363, 6.361, 17.521], [8.104, 5.558, 16.406], [9.069, 10.478, 22.693], [0.316, 2.828, 24.697], [9.066, 3.976, 24.274], [8.358, 0.754, 15.223], [6.578, 9.473, 17.879], [3.815, 5.269, 24.647], [9.064, 2.504, 22.884], [5.554, 5.434, 20.41], [3.815, 8.077, 24.699], [7.316, 2.827, 24.702], [9.041, 0.219, 20.222], [0.376, 1.134, 21.092], [1.963, 0.25, 16.715], [9.068, 9.225, 24.276], [0.317, 8.077, 24.699], [0.317, 0.019, 24.65], [5.762, 7.544, 16.057], [8.676, 7.526, 20.048], [4.863, 3.604, 20.072], [5.933, 4.465, 16.691], [10.01, 10.341, 16.007], [5.638, 7.829, 18.982], [5.502, 10.303, 19.537], [0.315, 5.269, 24.647], [2.067, 3.975, 24.274], [4.575, 3.689, 17.917], [4.173, 6.732, 21.054], [7.181, 9.911, 15.993], [7.316, 0.018, 24.649], [8.768, 2.504, 16.065], [3.84, 1.41, 21.057], [9.068, 5.228, 22.69], [3.523, 9.188, 21.046], [2.067, 10.477, 22.692], [5.567, 5.229, 22.691], [5.567, 2.504, 22.887], [9.557, 3.822, 18.365], [5.567, 3.975, 24.274], [7.316, 6.64, 23.173], [7.172, 5.107, 19.09], [7.946, 0.186, 18.542], [6.307, 2.47, 18.259], [2.067, 2.503, 22.884], [10.057, 8.99, 19.642], [3.816, 2.828, 24.7], [3.816, 1.388, 23.175], [7.851, 3.7, 17.415], [7.317, 8.076, 24.701], [2.065, 5.228, 22.691], [2.066, 9.224, 24.275], [10.309, 6.47, 20.745], [7.982, 7.742, 18.114], [0.315, 6.639, 23.173], [5.567, 9.225, 24.276], [0.315, 1.389, 23.174], [2.066, 7.755, 22.883], [3.816, 0.019, 24.65], [10.404, 0.883, 18.678], [2.093, 9.618, 18.998], [2.311, 0.253, 20.597], [7.645, 9.132, 20.732], [7.315, 1.389, 23.175], [3.816, 6.64, 23.173], [5.409, 8.689, 20.82], [3.606, 7.782, 17.154], [9.925, 6.42, 16.911], [4.512, 3.576, 14.284], [1.183, 10.017, 14.481], [9.62, 3.991, 20.686], [5.204, 9.938, 14.515], [7.461, 6.851, 14.297], [3.602, 1.745, 18.283], [0.566, 2.484, 17.056], [7.104, 6.649, 21.118], [2.024, 7.343, 19.994], [1.47, 7.491, 15.329], [0.757, 4.924, 14.813], [1.756, 2.973, 14.482], [3.031, 3.846, 16.545], [1.134, 7.585, 17.383], [4.514, 5.621, 18.524], [7.489, 1.59, 20.982], [0.404, 1.746, 13.111], [5.136, 7.765, 11.321], [4.588, 9.994, 17.006]]}, "structure_after_r2SCAN": {"cell_angstrom": [10.5, 10.5, 30.0], "elements": "O Si Si O O O Si O O O O Si O Si Si O Si Si O O O Si Si O O O O O O O O O Si O O O Si Si O O O Si O O O O Si O Si O Si O O O O Si O O Si Si O O Si Si O O Si O Si O O O Hf O O Hf O O Hf O O O Hf Hf Hf O O Hf O O Hf O O Hf O O O Hf O O O O O O Hf Hf O O O O O O O O O O O Hf Hf O O O O O O Hf Hf O O Hf O O Hf Hf Hf O O O O Hf O Hf Hf Hf Ag Ag O Ag Sr Sr Sr O Sr O Sr Ag Ag O O O O O Ag Sr O", "tags": "110111100111101011111011101101111001010000000011000001100111110010010000122122112221122122111222111111122111211212221221112122122211222221111221111111111111111111111", "positions_angstrom": [[1.608, 2.395, 9.285], [1.921, 8.583, 9.494], [0.545, 3.571, 8.898], [6.61, 1.581, 14.502], [-0.029, 4.268, 10.187], [6.62, 3.23, 12.502], [5.67, 2.473, 13.558], [4.433, 6.752, 5.311], [5.133, 9.379, 5.807], [8.795, 9.494, 10.779], [4.83, 5.51, 9.55], [9.663, 5.475, 10.875], [9.0, 0.318, 13.146], [8.955, 9.348, 6.948], [3.592, 0.627, 16.892], [5.259, 4.156, 5.367], [0.594, 7.72, 12.183], [8.571, 9.42, 12.379], [1.792, 7.82, 13.237], [4.878, 0.869, 10.365], [8.622, 4.861, 11.949], [8.358, 6.497, 8.202], [3.949, 0.574, 11.664], [6.288, 5.863, 12.283], [3.891, 9.579, 12.214], [4.256, 7.725, 7.749], [8.972, 6.422, 9.733], [0.28, 6.173, 11.803], [6.817, 6.023, 8.125], [3.874, 1.507, 15.496], [9.692, 8.27, 12.836], [7.147, 8.883, 12.886], [6.022, 0.075, 9.49], [9.848, 2.943, 7.924], [9.446, 10.3, 8.162], [4.676, 1.406, 12.845], [4.066, 5.213, 5.745], [1.518, 1.014, 10.132], [5.896, 3.523, 7.778], [5.955, 1.586, 5.852], [10.474, 4.151, 5.635], [6.244, 3.152, 6.232], [1.408, 8.662, 7.985], [2.59, 8.597, 5.744], [10.284, 9.016, 6.022], [8.441, 7.936, 7.522], [7.008, 4.57, 11.723], [10.379, 0.894, 10.314], [6.064, 0.06, 6.466], [7.864, 3.404, 6.045], [1.165, 8.214, 6.452], [2.559, 4.74, 5.298], [1.379, 4.453, 7.801], [7.52, 0.875, 9.59], [2.393, 1.238, 11.509], [1.242, 4.994, 6.249], [0.971, 6.608, 6.281], [2.836, 7.154, 9.597], [3.289, 2.979, 15.015], [8.997, 0.177, 9.692], [6.171, 9.057, 9.856], [6.941, 4.219, 10.119], [9.262, 3.897, 6.709], [3.867, 6.323, 8.538], [2.306, 10.182, 9.585], [5.434, 0.229, 7.965], [4.122, 8.143, 6.15], [0.924, 8.43, 10.756], [6.134, 4.733, 8.839], [9.126, 5.378, 7.351], [7.634, 10.082, 6.309], [3.843, 5.244, 7.344], [5.756, 1.648, 19.908], [5.64, 7.696, 22.659], [5.638, 10.419, 22.465], [0.538, 9.659, 17.609], [9.139, 7.695, 22.657], [7.391, 5.21, 24.42], [6.418, 6.285, 17.33], [8.166, 5.457, 16.229], [9.142, 10.419, 22.466], [0.388, 2.769, 24.47], [9.139, 3.917, 24.047], [8.468, 0.668, 15.128], [6.727, 9.412, 17.737], [3.888, 5.21, 24.42], [9.137, 2.445, 22.657], [5.627, 5.372, 20.222], [3.888, 8.018, 24.472], [7.389, 2.768, 24.476], [9.142, 0.177, 20.03], [0.443, 1.112, 20.879], [2.076, 0.148, 16.521], [9.14, 9.166, 24.049], [0.39, 8.018, 24.472], [0.39, -0.04, 24.423], [5.854, 7.445, 15.842], [8.786, 7.473, 19.874], [4.923, 3.55, 19.881], [6.01, 4.367, 16.508], [10.145, 10.24, 15.793], [5.705, 7.78, 18.764], [5.639, 10.263, 19.349], [0.388, 5.21, 24.42], [2.14, 3.916, 24.047], [4.652, 3.618, 17.741], [4.245, 6.677, 20.834], [7.3, 9.783, 15.823], [7.389, -0.041, 24.423], [8.894, 2.432, 15.931], [3.891, 1.347, 20.842], [9.141, 5.17, 22.463], [3.615, 9.153, 20.82], [2.14, 10.418, 22.466], [5.64, 5.17, 22.464], [5.64, 2.445, 22.66], [9.642, 3.794, 18.193], [5.64, 3.916, 24.047], [7.389, 6.581, 22.947], [7.219, 5.008, 18.884], [8.136, 0.135, 18.284], [6.368, 2.374, 18.092], [2.14, 2.444, 22.658], [10.156, 8.943, 19.461], [3.889, 2.769, 24.473], [3.889, 1.33, 22.948], [7.914, 3.616, 17.268], [7.39, 8.018, 24.474], [2.138, 5.17, 22.464], [2.139, 9.166, 24.048], [10.424, 6.416, 20.566], [8.073, 7.653, 17.949], [0.388, 6.58, 22.946], [5.64, 9.166, 24.049], [0.388, 1.33, 22.947], [2.139, 7.696, 22.656], [3.889, -0.04, 24.424], [10.586, 0.83, 18.49], [2.208, 9.519, 18.774], [2.371, 0.197, 20.362], [7.737, 9.09, 20.484], [7.388, 1.33, 22.949], [3.889, 6.581, 22.946], [5.484, 8.634, 20.616], [3.713, 7.8, 16.989], [9.97, 6.313, 16.748], [4.553, 3.537, 14.145], [1.533, 9.971, 14.364], [9.846, 3.912, 20.512], [5.318, 9.858, 14.41], [7.582, 6.788, 14.178], [3.645, 1.675, 18.135], [0.671, 2.46, 16.898], [7.174, 6.619, 20.889], [2.116, 7.266, 19.781], [1.554, 7.397, 15.25], [0.755, 4.883, 14.662], [1.797, 2.921, 14.344], [3.07, 3.804, 16.403], [1.15, 7.492, 17.272], [4.59, 5.557, 18.321], [7.578, 1.524, 20.758], [0.384, 1.656, 13.124], [5.122, 7.716, 11.336], [4.72, 9.971, 16.844]]}, "run_times": ["melt and quench of 2 cells with the learned potential PET-MAD, 64 runs (165 atoms): 2,866 to 7,043 s each on 4 vCPUs (AMD EPYC, Intel Xeon).", "r²SCAN relaxation, 124 runs (165 atoms): 115 to 1,288 s each on 16 vCPUs (AMD EPYC, Intel Xeon).", "HSE06 single point, 4 runs (165 atoms): 513 to 999 s each on 16 vCPUs (AMD EPYC, Intel Xeon)."]}